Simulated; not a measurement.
{"formula": "Cs7Au5H2", "space_group": "Immm", "property": "orbital make-up of the electronic states", "method": {"name": "r²SCAN, with Löwdin's projections of the states", "program": "our DFT code", "known_error": "In our tests on 61 crystals, our DFT code and VASP agreed within 0.05 eV on a centre and 1 point on a share nine times in ten, but another choice of orbitals often changes a share by 10 to 60% of itself, and typically moves a centre by 0.1 eV, or by 0.3 for an early metal's d and 0.7 for a metal's p."}, "notes": ["Our DFT code projects the states on free atoms' orbitals, made orthogonal by Löwdin's method, and our own script averages over energy, so counts and shares are approximate.", "A shell's centre is the mean energy of the middle 80% of its filled states, over all its element's atoms, and its marks are the means around their 10% and 90% points. Its count includes its share of the bonds, so a formally empty shell has one too.", "Energies are from the Fermi level, and states are counted down to −12 eV, or −17 for Cs 5p. A shell may have gaps between its marks, so its centre is a mean and needn't be a level. Weight in a distant band can pull a mark far out, and the centre too.", "Densities of states are of both spins, and are converged to about 5%, except beside narrow peaks and in dips. Those at the Fermi level are averaged over about 0.1 eV, so beside a steep edge they take in its tail.", "The empty d shell of Cs isn't projected on, though those of Ca, Sr and Ba are. So the other atoms' figures take in part of that weight, and can read up to about a fifth higher than they would beside one of those three.", "These states are calculated without spin–orbit coupling, which would split Au 5d and Cs 5p."], "caution": "Some of these results are doubtful; see the notes after them.", "structure": {"cell": {"a": 6.265, "b": 9.31, "c": 18.146}, "sites": [["Cs", "2a", 0, 0, 0], ["Cs", "4h", 0, 0.2093, 0.5], ["Cs", "8l", 0, 0.2792, 0.1846], ["Au", "2d", 0.5, 0, 0.5], ["Au", "4i", 0, 0, 0.3294], ["Au", "4j", 0.5, 0, 0.1344], ["H", "4g", 0, 0.3236, 0]], "relaxed_in": "r²SCAN", "starting_structure": "a calculated one, made by putting other elements into a structure from the Materials Project or the Crystallography Open Database and relaxing it with the learned potential PET-OMat"}, "values": {"filled_shells": {"Cs 5p": {"electrons_per_atom": 6.0, "centre_eV": -10.96, "lower_mark_eV": -11.6, "upper_mark_eV": -10.5}, "Au 5d": {"electrons_per_atom": 9.9, "centre_eV": -4.3, "lower_mark_eV": -5.4, "upper_mark_eV": -4.1}, "H 1s": {"electrons_per_atom": 1.4, "centre_eV": -5.94, "lower_mark_eV": -9.4, "upper_mark_eV": -4.7}}, "states_at_the_fermi_level_per_eV_per_atom": 0.47, "mean_states_per_eV_per_atom_in_ranges_from_the_fermi_level": {"−1.5 to 0 eV": 0.095, "−0.3 to 0 eV": 0.39, "0 to 0.3 eV": 0.68, "0 to 1.5 eV": 0.75}, "shares_at_the_fermi_level_percent": {"H 1s": 1, "Au 5d": 1, "the rest": 98}, "states_at_the_fermi_level_per_eV_per_atom_of_its_element": {"Au 5d": 0.008, "H 1s": 0.029}}, "ground_state": {"method": "r²SCAN", "program": "our DFT code", "energy_above_hull_meV_per_atom": 54, "magnetic_order": "none"}, "notes_on_the_results": {"notes": ["Within 1.5 eV of the Fermi level the density of states, per eV and atom and averaged over about 0.1 eV, is highest (0.94) at +0.30 eV. Unaveraged, it is under 0.002, as in a gap or a very light band, from about −2.98 to −0.53 eV.", "The rest of the states lies in shells that aren't named, such as most elements' outer s, or in no orbital, as between the atoms. At the Fermi level it is so large that the named shells are a poor description. Most metals' empty p shells aren't projected on, so their neighbours' counts and shares take in part of that weight."]}, "run_times": {"this_property": ["Our DFT code, r²SCAN single point with density of states (14 atoms, 6×6×6 k-mesh, 11×11×11 k-mesh for the density of states): 3.0 min on 16 vCPUs (Intel Xeon)."]}}